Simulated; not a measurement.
{"formula": "La2Pt2Bi", "space_group": "P4/mbm", "property": "electric field gradients and quadrupole couplings", "method": {"name": "r²SCAN+rVV10", "program": "dft", "known_error": "In our tests on 74 crystals, 83 quadrupole couplings of various elements lay typically 10% from the measured ones, and within 25% four times in five, though small ones can be far off."}, "notes": ["Spin–orbit coupling is left out, which can move the gradients at and beside Pt and Bi. In our tests it moved some heavy elements' by next to nothing, and Bi's in Bi₂Se₃ by over half."], "caution": "Some of these results are doubtful; see the notes after them.", "values": {"sites": null}, "structure": {"cell": {"a": 8.081, "c": 3.843}, "sites": [["La", "4g", 0.1752, 0.6752, 0], ["Pt", "4h", 0.3766, 0.8766, 0.5], ["Bi", "2b", 0, 0, 0.5]], "relaxed_in": "r²SCAN+rVV10", "starting_structure": "a calculated one, made by putting other elements into a structure from the Materials Project or the Crystallography Open Database and relaxing it with the learned potential PET-OMat"}, "ground_state": {"method": "r²SCAN+rVV10", "program": "dft", "energy_above_hull_meV_per_atom": 34, "magnetic_order": "none"}, "notes_on_the_results": {"notes": ["The gradients are for atoms at rest. Vzz is the tensor's principal value of largest size, in 10²¹ V/m², and η its asymmetry. C_Q is the size of eQVzz/h, for ²⁰⁹Bi, which has spin 9/2 and Q = −422 mb (arXiv:2503.19488). None is given as a value, since a gradient at Bi didn't settle.", "The gradient at Bi didn't settle, since its Vzz of about −7.03 changes by 2.22 on a coarser mesh of k-points.", "Vzz at other sites: La +6.14, Pt +32.1.", "At another element's site that isn't called unsure, a coarser mesh of k-points may change the gradient by up to a quarter, or by 0.04 × 10²¹ V/m² where it is small."]}, "run_times": {"this_property": ["r²SCAN+rVV10 single point with electric field gradients, 2 runs (10 atoms, 800 eV cutoff): 39 s (704 k-points) and 71 s (1,500 k-points) on 16 vCPUs (AMD EPYC)."]}}